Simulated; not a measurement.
{"material": "amorphous Hf₀.₉Al₀.₁O₁.₉₅ on Si", "family": "amorphous insulators on silicon, germanium and other cubic channels", "design": {"channel": "Si", "host": "Hf", "guest": "Al", "share": 0.1, "nitrogen": 0}, "what": "one periodic stack of amorphous Hf₀.₉Al₀.₁O₁.₉₅ and Si(001), with two interfaces", "formula": "Al4Hf34O90Si88", "method": "A stack is periodic, with two abrupt interfaces on Si(001), and has no native oxide, interlayer, hydrogen or fixed charge. The insulator has just enough extra anions to take the electrons of the faces' cut bonds. The insulator was melted and quenched between the faces by the learned potential PET-MAD, with every mass set to 25 u, under restraints that keep the channel whole, its back bonds free of anions, the anions apart and the film unpolarised. Then r²SCAN relaxed it for up to about eight steps at one k-point, with the channel's inner planes held, and lined up the two sides by the potentials at their atoms. The insulator's edges are medians over 6 cells of the glass alone, which PET-MAD quenched and r²SCAN relaxed. They are from PBE0 with 1/ε∞ of exact exchange, in one snapshot of PET-MAD's zero-point and 300 K vibrations. The channel's edges are HSE06's at r²SCAN's lattice, with the valence edge raised as spin–orbit coupling raises r²SCAN's. The code is our DFT code, but for the channel's lattice and spin–orbit shift and the glass's ε∞, which are VASP's.", "check_against_measurements": {"summary": "This method failed its check, against internal photoemission from one group on 12 channels and photoemission from seven groups on silicon. Between channels, a change in the insulator's conduction edge over the channel's valence edge was 0.68 eV off (root mean square), where 0.5 was allowed and predicting no change gives 0.70. A change of insulator was 0.69 eV off for electrons, against 0.64, and 0.87 for holes, against 0.92. Without silica, both were about twice as far off as predicting no change. Against internal photoemission, the conduction edges of insulators other than silica lay 0.5 eV too low on silicon, on average, and 0.5 eV too high on germanium. Barriers for holes were 0.7 eV too high on average, and Al₂O₃'s and HfO₂'s on silicon 0.9 to 2.3 eV too high. Nine of the alloy channels weren't compared, SiGe among them. The channel's gap, which the barrier for electrons subtracts, is unchecked, as are the density, the permittivity and the bonds.", "properties": {}}, "caveats": ["The potential feels no long-range field, and it sets where the ions near the interface end up, and so the interface's dipole. Melting eight pairs again in r²SCAN moved their mean barriers by up to 0.7 eV, and the standard errors leave that out.", "A stack has a gap if r²SCAN gives it over 0.3 eV at its one k-point. The others are averaged in, and the mean is unsound if they are the majority.", "By our own rule, a cell is partly crystallised if its cations' strongest Bragg peak is over half a perfect crystal's. Glassy ones have 0.15 to 0.4 of it, and some lie between.", "The hybrid's gaps of these glasses can miss those of real films by about 2 eV either way. Silica's is 9.9 eV against a measured 8.9 (Afanas'ev and Stesmans, 2000)."], "against_photoemission": "This very pair wasn't compared. In the check's HfO₂ on Si, the insulator's conduction edge over the channel's valence edge is 0.65 eV below the median of 3 series of measurements (whose values span 0.1 eV), and the barrier for holes is 1.12 eV above the median of 6 series of measurements (whose values span 0.6 eV). In the check's Hf₀.₉Si₀.₁O₂ on Si, the insulator's conduction edge over the channel's valence edge is 0.25 eV below one group's measured value, and the barrier for holes is 0.63 eV above one group's measured value. This design may miss by another amount.", "this_stack": {"electron_barrier_ev": 1.301, "hole_barrier_ev": 3.649, "r2scan_gap_at_one_k_point_ev": 1.133}, "mean_of_all_stacks": {"electron_barrier_ev": 1.176, "hole_barrier_ev": 3.774, "percent_with_a_gap": 100.0}, "partly_crystallised": false, "strongest_bragg_peak_of_the_cations": 0.257, "mean_atom_of_the_channel_faces": {"bonds_to_insulator_anions": 2.0, "bonds_to_insulator_cations": 0.0, "bonds_along_the_face": 0.0, "share_with_under_four_bonds": 0.0}, "largest_force_left_ev_angstrom": 0.056, "quench_ps": 14.1, "structure_from_learned_potential": {"lattice_angstrom": [[10.88, 0.0, 0.0], [0.0, 10.88, 0.0], [0.0, 0.0, 30.871]], "sites_fractional": [["Si", 0.9903, 0.9735, 0.4439], ["Si", 0.2742, 0.2841, 0.4496], ["Si", 0.9835, 0.4932, 0.4398], ["Si", 0.2649, 0.774, 0.437], ["Si", 0.4764, 0.9733, 0.4444], ["Si", 0.7625, 0.2859, 0.4415], ["Si", 0.4893, 0.4851, 0.4397], ["Si", 0.7889, 0.7589, 0.4428], ["Si", 0.1281, 0.3751, 0.401], ["Si", 0.374, 0.1285, 0.4031], ["Si", 0.1264, 0.8823, 0.3935], ["Si", 0.3788, 0.629, 0.3973], ["Si", 0.6247, 0.3787, 0.393], ["Si", 0.8766, 0.1267, 0.4041], ["Si", 0.6295, 0.8692, 0.4026], ["Si", 0.8869, 0.6326, 0.3926], ["Si", 0.0007, 0.2489, 0.3559], ["Si", 0.2542, 0.0095, 0.3533], ["Si", 0.0078, 0.7558, 0.3498], ["Si", 0.2498, 0.5017, 0.3542], ["Si", 0.4976, 0.2468, 0.3536], ["Si", 0.7496, 0.0025, 0.3568], ["Si", 0.5059, 0.7521, 0.3537], ["Si", 0.7534, 0.5054, 0.3515], ["Si", 0.125, 0.125, 0.3084], ["Si", 0.375, 0.375, 0.3084], ["Si", 0.125, 0.625, 0.3084], ["Si", 0.375, 0.875, 0.3084], ["Si", 0.625, 0.125, 0.3084], ["Si", 0.875, 0.375, 0.3084], ["Si", 0.625, 0.625, 0.3084], ["Si", 0.875, 0.875, 0.3084], ["Si", 0.0, 0.0, 0.2643], ["Si", 0.25, 0.25, 0.2643], ["Si", 0.0, 0.5, 0.2643], ["Si", 0.25, 0.75, 0.2643], ["Si", 0.5, 0.0, 0.2643], ["Si", 0.75, 0.25, 0.2643], ["Si", 0.5, 0.5, 0.2643], ["Si", 0.75, 0.75, 0.2643], ["Si", 0.125, 0.375, 0.2203], ["Si", 0.375, 0.125, 0.2203], ["Si", 0.125, 0.875, 0.2203], ["Si", 0.375, 0.625, 0.2203], ["Si", 0.625, 0.375, 0.2203], ["Si", 0.875, 0.125, 0.2203], ["Si", 0.625, 0.875, 0.2203], ["Si", 0.875, 0.625, 0.2203], ["Si", 0.0, 0.25, 0.1762], ["Si", 0.25, 0.0, 0.1762], ["Si", 0.0, 0.75, 0.1762], ["Si", 0.25, 0.5, 0.1762], ["Si", 0.5, 0.25, 0.1762], ["Si", 0.75, 0.0, 0.1762], ["Si", 0.5, 0.75, 0.1762], ["Si", 0.75, 0.5, 0.1762], ["Si", 0.125, 0.125, 0.1322], ["Si", 0.375, 0.375, 0.1322], ["Si", 0.125, 0.625, 0.1322], ["Si", 0.375, 0.875, 0.1322], ["Si", 0.625, 0.125, 0.1322], ["Si", 0.875, 0.375, 0.1322], ["Si", 0.625, 0.625, 0.1322], ["Si", 0.875, 0.875, 0.1322], ["Si", 0.0018, 0.9977, 0.0886], ["Si", 0.254, 0.2463, 0.0855], ["Si", 0.0019, 0.4943, 0.0863], ["Si", 0.2583, 0.7423, 0.094], ["Si", 0.5087, 0.9945, 0.0861], ["Si", 0.7529, 0.247, 0.0883], ["Si", 0.5066, 0.4937, 0.0878], ["Si", 0.7525, 0.7462, 0.0844], ["Si", 0.1266, 0.367, 0.04], ["Si", 0.3865, 0.122, 0.0419], ["Si", 0.1364, 0.8636, 0.053], ["Si", 0.3792, 0.6256, 0.0492], ["Si", 0.6317, 0.3693, 0.0423], ["Si", 0.8766, 0.1219, 0.044], ["Si", 0.6302, 0.8685, 0.0369], ["Si", 0.8772, 0.6166, 0.0399], ["Si", 0.9765, 0.2601, 0.9966], ["Si", 0.2715, 0.9687, 0.0083], ["Si", 0.0391, 0.7252, 0.0066], ["Si", 0.2423, 0.5213, 0.0052], ["Si", 0.5353, 0.2222, 0.9968], ["Si", 0.745, 0.0176, 0.9952], ["Si", 0.4697, 0.7597, 0.9984], ["Si", 0.7701, 0.4698, 0.9947], ["Hf", 0.9415, 0.7741, 0.7962], ["O", 0.5641, 0.8139, 0.8238], ["O", 0.9985, 0.8227, 0.5391], ["Hf", 0.7542, 0.2328, 0.8412], ["O", 0.8813, 0.5493, 0.6661], ["O", 0.6266, 0.4642, 0.6543], ["O", 0.3465, 0.3443, 0.6079], ["O", 0.5251, 0.0188, 0.4913], ["O", 0.0731, 0.7391, 0.8349], ["Hf", 0.0887, 0.6606, 0.5273], ["O", 0.5073, 0.2825, 0.9483], ["O", 0.1291, 0.8178, 0.6401], ["Hf", 0.0687, 0.7192, 0.899], ["Hf", 0.6142, 0.4242, 0.7156], ["Hf", 0.2919, 0.4965, 0.7565], ["Hf", 0.0318, 0.9799, 0.9382], ["O", 0.4646, 0.533, 0.7207], ["O", 0.0281, 0.6465, 0.5918], ["O", 0.2293, 0.1291, 0.7615], ["Al", 0.1852, 0.9739, 0.7578], ["Hf", 0.5154, 0.1202, 0.8921], ["O", 0.6361, 0.1172, 0.9808], ["Hf", 0.8881, 0.2228, 0.7245], ["O", 0.3744, 0.3545, 0.7987], ["O", 0.825, 0.9881, 0.9512], ["O", 0.5735, 0.5698, 0.8794], ["O", 0.5561, 0.5216, 0.4851], ["O", 0.6556, 0.9544, 0.6807], ["O", 0.7454, 0.4913, 0.5649], ["O", 0.5902, 0.9467, 0.9083], ["O", 0.2275, 0.3898, 0.7057], ["O", 0.505, 0.808, 0.7465], ["O", 0.9788, 0.2962, 0.6669], ["Hf", 0.7775, 0.9425, 0.8827], ["O", 0.9562, 0.4003, 0.7414], ["O", 0.185, 0.7196, 0.4763], ["O", 0.7224, 0.2671, 0.7023], ["O", 0.197, 0.5933, 0.8944], ["O", 0.7662, 0.6615, 0.482], ["Hf", 0.7264, 0.4882, 0.5023], ["O", 0.2343, 0.2737, 0.5003], ["O", 0.3901, 0.419, 0.8835], ["O", 0.1635, 0.0275, 0.9798], ["O", 0.3686, 0.8674, 0.9872], ["O", 0.875, 0.3662, 0.9833], ["O", 0.972, 0.0794, 0.692], ["O", 0.663, 0.0681, 0.8444], ["Hf", 0.5983, 0.1223, 0.7033], ["O", 0.3656, 0.8736, 0.457], ["Hf", 0.3908, 0.1756, 0.78], ["Hf", 0.2152, 0.4531, 0.8586], ["O", 0.477, 0.2757, 0.7236], ["Hf", 0.7453, 0.5682, 0.6221], ["O", 0.2421, 0.9004, 0.7128], ["O", 0.6943, 0.5008, 0.9489], ["O", 0.4014, 0.1077, 0.8399], ["O", 0.8348, 0.955, 0.6293], ["O", 0.3837, 0.3859, 0.4524], ["Hf", 0.8324, 0.4675, 0.7877], ["O", 0.9294, 0.7818, 0.6777], ["O", 0.2121, 0.5342, 0.5597], ["O", 0.1601, 0.4868, 0.7985], ["O", 0.4884, 0.1468, 0.6544], ["Hf", 0.2667, 0.9737, 0.8726], ["O", 0.0056, 0.1878, 0.9511], ["O", 0.3709, 0.8064, 0.8662], ["Hf", 0.1248, 0.7672, 0.7048], ["O", 0.7987, 0.415, 0.8537], ["O", 0.7048, 0.3005, 0.4898], ["Hf", 0.0621, 0.149, 0.6335], ["Hf", 0.0426, 0.456, 0.6885], ["Al", 0.8481, 0.6649, 0.7108], ["Hf", 0.3844, 0.7708, 0.7982], ["O", 0.745, 0.5517, 0.7353], ["O", 0.8505, 0.2621, 0.7881], ["O", 0.0091, 0.5338, 0.4899], ["O", 0.3428, 0.477, 0.9694], ["O", 0.6324, 0.7108, 0.6581], ["O", 0.7794, 0.8032, 0.7409], ["O", 0.4992, 0.6858, 0.9519], ["Hf", 0.1514, 0.9502, 0.5395], ["O", 0.0905, 0.3411, 0.8773], ["O", 0.4037, 0.5856, 0.8095], ["O", 0.8076, 0.894, 0.818], ["O", 0.1134, 0.0789, 0.8848], ["O", 0.7266, 0.7599, 0.8922], ["O", 0.2206, 0.1497, 0.6592], ["Hf", 0.6553, 0.9107, 0.7786], ["O", 0.7731, 0.0611, 0.742], ["O", 0.9345, 0.6003, 0.9147], ["O", 0.7861, 0.741, 0.597], ["O", 0.0755, 0.0137, 0.4847], ["Hf", 0.2295, 0.3525, 0.5593], ["O", 0.0538, 0.005, 0.5912], ["Hf", 0.5144, 0.4444, 0.8321], ["O", 0.8374, 0.6254, 0.8219], ["Hf", 0.4766, 0.7, 0.6945], ["O", 0.5555, 0.9306, 0.579], ["O", 0.9485, 0.8847, 0.8883], ["O", 0.0016, 0.8042, 0.9644], ["Hf", 0.9652, 0.8216, 0.6045], ["O", 0.858, 0.4086, 0.45], ["O", 0.3678, 0.053, 0.9176], ["Hf", 0.7812, 0.5788, 0.8873], ["Hf", 0.2173, 0.6722, 0.6124], ["O", 0.3706, 0.7088, 0.6453], ["O", 0.5297, 0.0564, 0.7599], ["O", 0.2771, 0.6814, 0.7448], ["Hf", 0.5371, 0.7747, 0.8917], ["O", 0.0933, 0.2742, 0.5877], ["O", 0.8852, 0.8695, 0.4567], ["O", 0.225, 0.7832, 0.5593], ["O", 0.3115, 0.0318, 0.5483], ["Al", 0.0219, 0.2099, 0.8937], ["Hf", 0.4917, 0.4716, 0.9344], ["Hf", 0.3524, 0.2663, 0.6648], ["O", 0.1403, 0.6228, 0.9883], ["Al", 0.4607, 0.9927, 0.541], ["O", 0.1754, 0.8677, 0.9144], ["Hf", 0.6696, 0.8687, 0.6212], ["Hf", 0.8484, 0.9416, 0.697], ["O", 0.2619, 0.9145, 0.8044], ["O", 0.8731, 0.1517, 0.8792], ["O", 0.0347, 0.895, 0.7537], ["O", 0.6462, 0.4048, 0.7862], ["O", 0.9821, 0.6494, 0.7447], ["O", 0.5838, 0.2878, 0.8643], ["O", 0.1477, 0.5997, 0.6714]]}, "structure_after_r2scan": {"lattice_angstrom": [[10.88, 0.0, 0.0], [0.0, 10.88, 0.0], [0.0, 0.0, 30.871]], "sites_fractional": [["Si", 0.9838, 0.974, 0.4406], ["Si", 0.2698, 0.2852, 0.4479], ["Si", 0.9779, 0.4919, 0.4379], ["Si", 0.2596, 0.7744, 0.436], ["Si", 0.4709, 0.9739, 0.4426], ["Si", 0.7575, 0.2858, 0.4406], ["Si", 0.4856, 0.4844, 0.4382], ["Si", 0.7842, 0.7578, 0.4407], ["Si", 0.1244, 0.3748, 0.4001], ["Si", 0.3693, 0.1284, 0.4023], ["Si", 0.1232, 0.8819, 0.3924], ["Si", 0.3742, 0.6282, 0.3974], ["Si", 0.6219, 0.3779, 0.3922], ["Si", 0.8715, 0.1275, 0.4031], ["Si", 0.6251, 0.8692, 0.4022], ["Si", 0.8826, 0.6315, 0.3913], ["Si", 0.9986, 0.2478, 0.3551], ["Si", 0.2525, 0.0079, 0.3524], ["Si", 0.0057, 0.7539, 0.3491], ["Si", 0.2483, 0.5005, 0.3537], ["Si", 0.495, 0.2456, 0.3529], ["Si", 0.7474, 0.0006, 0.356], ["Si", 0.5027, 0.7504, 0.3535], ["Si", 0.7515, 0.5031, 0.3507], ["Si", 0.125, 0.125, 0.3084], ["Si", 0.375, 0.375, 0.3084], ["Si", 0.125, 0.625, 0.3084], ["Si", 0.375, 0.875, 0.3084], ["Si", 0.625, 0.125, 0.3084], ["Si", 0.875, 0.375, 0.3084], ["Si", 0.625, 0.625, 0.3084], ["Si", 0.875, 0.875, 0.3084], ["Si", 0.0, 0.0, 0.2643], ["Si", 0.25, 0.25, 0.2643], ["Si", 0.0, 0.5, 0.2643], ["Si", 0.25, 0.75, 0.2643], ["Si", 0.5, 0.0, 0.2643], ["Si", 0.75, 0.25, 0.2643], ["Si", 0.5, 0.5, 0.2643], ["Si", 0.75, 0.75, 0.2643], ["Si", 0.125, 0.375, 0.2203], ["Si", 0.375, 0.125, 0.2203], ["Si", 0.125, 0.875, 0.2203], ["Si", 0.375, 0.625, 0.2203], ["Si", 0.625, 0.375, 0.2203], ["Si", 0.875, 0.125, 0.2203], ["Si", 0.625, 0.875, 0.2203], ["Si", 0.875, 0.625, 0.2203], ["Si", 0.0, 0.25, 0.1762], ["Si", 0.25, 0.0, 0.1762], ["Si", 0.0, 0.75, 0.1762], ["Si", 0.25, 0.5, 0.1762], ["Si", 0.5, 0.25, 0.1762], ["Si", 0.75, 0.0, 0.1762], ["Si", 0.5, 0.75, 0.1762], ["Si", 0.75, 0.5, 0.1762], ["Si", 0.125, 0.125, 0.1322], ["Si", 0.375, 0.375, 0.1322], ["Si", 0.125, 0.625, 0.1322], ["Si", 0.375, 0.875, 0.1322], ["Si", 0.625, 0.125, 0.1322], ["Si", 0.875, 0.375, 0.1322], ["Si", 0.625, 0.625, 0.1322], ["Si", 0.875, 0.875, 0.1322], ["Si", 0.9997, 0.9998, 0.0885], ["Si", 0.2512, 0.2488, 0.0855], ["Si", 0.9989, 0.4965, 0.086], ["Si", 0.2544, 0.7459, 0.094], ["Si", 0.5055, 0.9972, 0.086], ["Si", 0.7502, 0.2495, 0.0879], ["Si", 0.5033, 0.4969, 0.0878], ["Si", 0.7502, 0.7481, 0.0845], ["Si", 0.1222, 0.3694, 0.0395], ["Si", 0.3814, 0.1242, 0.0415], ["Si", 0.1317, 0.8657, 0.0524], ["Si", 0.3746, 0.6281, 0.0492], ["Si", 0.6263, 0.3731, 0.0415], ["Si", 0.8741, 0.1242, 0.0433], ["Si", 0.6261, 0.8708, 0.0369], ["Si", 0.8734, 0.6195, 0.0392], ["Si", 0.9699, 0.2655, 0.9959], ["Si", 0.266, 0.9709, 0.0079], ["Si", 0.0354, 0.7275, 0.0058], ["Si", 0.2367, 0.5256, 0.0056], ["Si", 0.5291, 0.2256, 0.9966], ["Si", 0.7384, 0.0221, 0.9955], ["Si", 0.4632, 0.7639, 0.999], ["Si", 0.7646, 0.4733, 0.994], ["Hf", 0.9304, 0.782, 0.7933], ["O", 0.5563, 0.8247, 0.8247], ["O", 0.9801, 0.8312, 0.5368], ["Hf", 0.7417, 0.2388, 0.8411], ["O", 0.8609, 0.562, 0.6646], ["O", 0.6074, 0.4689, 0.6514], ["O", 0.3191, 0.3513, 0.6075], ["O", 0.5151, 0.0241, 0.4897], ["O", 0.0582, 0.7513, 0.8335], ["Hf", 0.0714, 0.6687, 0.5246], ["O", 0.4987, 0.2833, 0.9472], ["O", 0.1063, 0.8289, 0.6374], ["Hf", 0.0593, 0.7259, 0.8977], ["Hf", 0.5938, 0.4392, 0.713], ["Hf", 0.2814, 0.5076, 0.7549], ["Hf", 0.024, 0.9852, 0.9389], ["O", 0.4473, 0.5493, 0.7162], ["O", 0.0077, 0.656, 0.5896], ["O", 0.2219, 0.1344, 0.7579], ["Al", 0.1824, 0.9776, 0.7551], ["Hf", 0.5024, 0.1286, 0.8929], ["O", 0.6308, 0.1219, 0.9801], ["Hf", 0.8649, 0.2328, 0.7223], ["O", 0.354, 0.3664, 0.8001], ["O", 0.8166, 0.9927, 0.9508], ["O", 0.5628, 0.5785, 0.8788], ["O", 0.5513, 0.5254, 0.4835], ["O", 0.6301, 0.9711, 0.6765], ["O", 0.7346, 0.4957, 0.5639], ["O", 0.5813, 0.9572, 0.9076], ["O", 0.2071, 0.4026, 0.7056], ["O", 0.4949, 0.8255, 0.7474], ["O", 0.9596, 0.3134, 0.6662], ["Hf", 0.7708, 0.9499, 0.8822], ["O", 0.9348, 0.4078, 0.7419], ["O", 0.1758, 0.725, 0.4755], ["O", 0.7004, 0.2776, 0.7002], ["O", 0.1829, 0.5965, 0.8898], ["O", 0.7641, 0.6623, 0.4809], ["Hf", 0.7203, 0.4888, 0.501], ["O", 0.2248, 0.2812, 0.4987], ["O", 0.3783, 0.4287, 0.8836], ["O", 0.1597, 0.0302, 0.9783], ["O", 0.3627, 0.8705, 0.9857], ["O", 0.8687, 0.3703, 0.9808], ["O", 0.9403, 0.0912, 0.6861], ["O", 0.6523, 0.0726, 0.841], ["Hf", 0.5734, 0.1353, 0.7018], ["O", 0.3619, 0.8728, 0.4556], ["Hf", 0.3764, 0.1877, 0.7804], ["Hf", 0.2042, 0.4548, 0.8551], ["O", 0.4553, 0.2918, 0.7232], ["Hf", 0.725, 0.5747, 0.6203], ["O", 0.2387, 0.9032, 0.7094], ["O", 0.6888, 0.5061, 0.9478], ["O", 0.3875, 0.1184, 0.84], ["O", 0.8063, 0.9591, 0.6249], ["O", 0.3834, 0.3823, 0.4514], ["Hf", 0.8094, 0.4759, 0.7865], ["O", 0.908, 0.7952, 0.6754], ["O", 0.1938, 0.5438, 0.5585], ["O", 0.149, 0.505, 0.7964], ["O", 0.455, 0.1546, 0.6556], ["Hf", 0.2559, 0.981, 0.8715], ["O", 0.0007, 0.1945, 0.9498], ["O", 0.3634, 0.8151, 0.8659], ["Hf", 0.1075, 0.7797, 0.701], ["O", 0.7813, 0.423, 0.852], ["O", 0.6987, 0.3017, 0.4888], ["Hf", 0.0337, 0.1649, 0.6295], ["Hf", 0.0196, 0.4725, 0.6896], ["Al", 0.8273, 0.6785, 0.7088], ["Hf", 0.3806, 0.7809, 0.799], ["O", 0.7274, 0.5628, 0.7335], ["O", 0.8231, 0.2673, 0.7859], ["O", 0.0057, 0.5337, 0.4878], ["O", 0.3352, 0.4804, 0.9688], ["O", 0.6033, 0.721, 0.6584], ["O", 0.7638, 0.8167, 0.7395], ["O", 0.4933, 0.6911, 0.952], ["Hf", 0.1322, 0.9602, 0.5384], ["O", 0.076, 0.3429, 0.8716], ["O", 0.3973, 0.5958, 0.807], ["O", 0.8021, 0.9028, 0.8168], ["O", 0.1029, 0.0835, 0.8835], ["O", 0.7167, 0.7682, 0.8912], ["O", 0.1891, 0.1616, 0.6568], ["Hf", 0.6448, 0.9278, 0.78], ["O", 0.7525, 0.0694, 0.7397], ["O", 0.9241, 0.6071, 0.9123], ["O", 0.7612, 0.7461, 0.5949], ["O", 0.0643, 0.0184, 0.4822], ["Hf", 0.2088, 0.3619, 0.5569], ["O", 0.0306, 0.0164, 0.5892], ["Hf", 0.5011, 0.4547, 0.8324], ["O", 0.8249, 0.6337, 0.8197], ["Hf", 0.4396, 0.7229, 0.6954], ["O", 0.528, 0.9312, 0.5767], ["O", 0.9393, 0.8916, 0.8885], ["O", 0.9967, 0.8076, 0.9636], ["Hf", 0.941, 0.8299, 0.6013], ["O", 0.8525, 0.4085, 0.4491], ["O", 0.3563, 0.0595, 0.9172], ["Hf", 0.7696, 0.5869, 0.8864], ["Hf", 0.1971, 0.682, 0.6097], ["O", 0.3485, 0.7233, 0.6421], ["O", 0.5138, 0.0724, 0.7597], ["O", 0.2723, 0.6924, 0.7416], ["Hf", 0.5283, 0.7846, 0.8929], ["O", 0.067, 0.2868, 0.583], ["O", 0.8812, 0.8684, 0.4539], ["O", 0.2052, 0.7931, 0.5574], ["O", 0.2931, 0.0412, 0.5446], ["Al", 0.0118, 0.214, 0.8925], ["Hf", 0.4832, 0.4758, 0.9346], ["Hf", 0.322, 0.2763, 0.6647], ["O", 0.1362, 0.6262, 0.9864], ["Al", 0.4415, 0.9988, 0.5377], ["O", 0.1668, 0.8728, 0.9125], ["Hf", 0.6409, 0.8708, 0.619], ["Hf", 0.8191, 0.9526, 0.6922], ["O", 0.2565, 0.9232, 0.8028], ["O", 0.8619, 0.1567, 0.8783], ["O", 0.0326, 0.9012, 0.7522], ["O", 0.6243, 0.4191, 0.7841], ["O", 0.9672, 0.6587, 0.7401], ["O", 0.5704, 0.2938, 0.8627], ["O", 0.1293, 0.6108, 0.6696]]}, "definitions": "The barrier for holes is the channel's valence edge less the insulator's, and that for electrons is the insulator's conduction edge less the channel's. By our own rule, the glass's valence edge passes over one filled level for every 20 anions, which in oxides usually puts it 0.2 to 0.7 eV under the highest, and with nitrogen can put it further. Its conduction edge passes over up to as many empty levels that are spread over fewer than ten atoms.", "run_times": ["r²SCAN and HSE06 on the channel's crystal in our DFT code (8 atoms): 26 s on 16 vCPUs (Intel Xeon).", "melt, quench and vibrations of the glass with PET-MAD, 6 runs (103 atoms): 2,058 to 2,235 s each on 4 vCPUs (AMD EPYC).", "r²SCAN relaxation of the glass in our DFT code, 6 runs (103 atoms): 117 to 565 s each on 16 vCPUs (AMD EPYC, Intel Xeon).", "levels of the glass in our DFT code, once with HSE06 and twice with dielectric-dependent PBE0, 6 runs (103 atoms): 446 to 1,844 s each on 16 vCPUs (AMD EPYC, Intel Xeon).", "melt and quench of the insulator on the channel with PET-MAD, 10 runs (216 atoms): 785 to 1,199 s each on 16 vCPUs (AMD EPYC, Intel Xeon).", "r²SCAN relaxation of the stack in our DFT code, 10 runs (216 atoms): 155 to 498 s each on 16 vCPUs (AMD EPYC, Intel Xeon)."]}